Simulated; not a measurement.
{"formula": "CaNi2(PO4)2", "space_group": "R-3", "property": "band gap", "method": {"name": "HSE06, without phonons or spin–orbit coupling", "program": "dft", "known_error": "In our tests on 44 magnetic insulators of 3d metals, HSE06 missed the measured gap, mostly an edge of absorption, by 0.7 eV on average, and was usually too wide."}, "notes": ["HSE06's band edges were sought on its k-mesh, at points where the ground state's bands lie at or near their edges, and where its own levels pointed to a narrower gap. So a place that symmetry doesn't fix is usually taken from those bands, and is only rough.", "Excitations within a partly filled d shell can absorb light far below this gap.", "Coordinates of k are in the reciprocal axes of the conventional cell.", "The remaining notes are on the crystal's structure and ground state.", "r²SCAN+U can choose the wrong magnetic order, or give one to a crystal that really has none."], "caution": "The crystal's structure or ground state is in some doubt; see the notes after the results.", "structure": {"cell": {"a": 4.758, "c": 21.163}, "sites": [["Ca", "3a", 0, 0, 0], ["Ni", "6c", 0, 0, 0.1711], ["P", "6c", 0, 0, 0.4179], ["O", "6c", 0, 0, 0.3469], ["O", "18f", 0.0155, 0.3664, 0.2245]], "relaxed_in": "r²SCAN+U (U = 2.4 eV on Ni)", "starting_structure": "a calculated one from the Open Quantum Materials Database"}, "values": {"band_gap_eV": 5.62, "gap_type": "direct", "valence_top_at": "near k = (0.61, −0.33, 0.2)", "conduction_bottom_at": "near k = (0.61, −0.33, 0.2)", "least_direct_gap_eV": 5.62, "sizes_of_the_largest_moments_within_atomic_spheres_μB": {"Ni": 1.73}}, "ground_state": {"method": "r²SCAN+U", "program": "dft", "energy_above_hull_meV_per_atom": 42, "band_gap_eV": 4.33, "magnetic_order": "antiferromagnetic"}, "notes_on_the_results": {"notes": ["The remaining notes are on the crystal's structure and ground state.", "Another structure of this formula, one from the Materials Project in space group C2/c, lies 29 meV per atom below the crystal.", "In rougher runs, whose k-points may differ, another magnetic order lies only 0.4 meV per Ni above the one that is given, and has a gap in r²SCAN+U that is about 0.3 eV narrower."]}, "run_times": {"this_property": ["HSE06 single point with band energies (13 atoms, 49 k-points, bands at 6 k-points, spin-polarised): 43 s on 16 vCPUs (AMD EPYC)."]}}